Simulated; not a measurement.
{"subject": "2H-MoTe₂ with P on 6.25% of the Te sites (1.6×10²¹ cm⁻³)", "series": ["Dopants on 6.25% of the Te sites of 2H-MoTe₂ (1.6×10²¹ cm⁻³)", "P on Te in 2H-MoTe₂"], "host": {"name": "2H-MoTe₂", "space_group": "P6_3/mmc", "conventional_vectors_ang": {"a": [3.542, 0.0, 0.0], "b": [-1.771, 3.068, 0.0], "c": [0.0, 0.0, 14.181]}, "about": "Its lattice was relaxed beforehand in our DFT code, with r²SCAN+rVV10. It's the bulk layered crystal, and not a monolayer. Where the cell has several layers, only one holds a dopant.", "conduction_edge_at": "0.58 of the way from Γ to K", "valence_edge_at": "Γ"}, "cell": {"about": "One neutral dopant in a periodic cell with the undoped lattice, so the dopants form an ordered array, all of them substitutional, with no pairs, clusters or compensating defects. It doesn't show whether so much can be dissolved, or how much of it would be active in a real sample. In particular, one neutral dopant can't form a negative DX centre by taking another's electron.", "formula": "Mo8Te15P", "nearest_dopants_apart_ang": 7.1, "vectors_ang": [[3.542, -6.135, 0.0], [-3.542, -6.135, 0.0], [0.0, 0.0, -14.181]]}, "structure": {"method": "r²SCAN+rVV10 in VASP 6.6.1 (our patched build), on a k-mesh of 4×4×4, shifted off Γ, with our own optimiser. PBEsol first relaxed 6 starts with no symmetry in a cell of 72 atoms: the dopant on its site, with its neighbours moved out or in, with a bond broken in either of two ways, and shaken. r²SCAN+rVV10 then relaxed the lowest few there, each with the symmetry that it nearly had, and the best once more with no symmetry and a bond stretched. The lowest, and up to three others that might be lower at this concentration, were then relaxed in this cell. A form with less symmetry is taken only if it's lower by about 0.03 eV. In r²SCAN+rVV10, a dopant whose valence differs from the replaced atom's began with a moment, and unless one is given lost it, or was lower without it. A hybrid's own relaxation, which wasn't run, might trap a carrier that this leaves free.", "site": "Te site, beside 3 Mo", "point_group": "3m", "keeps_the_site's_symmetry": true, "dopant's_move_ang": 0.35, "bonds_ang": ["Mo 2.388", "Mo 2.388", "Mo 2.388"], "the_replaced_atom's_bonds_ang": ["Mo 2.722", "Mo 2.722", "Mo 2.722"], "atoms_near_the_dopant_ang": ["P 0.000 0.000 0.000", "Mo 0.000 1.969 1.352", "Mo -1.705 -0.984 1.352", "Mo 1.705 -0.984 1.352", "Te 0.000 0.000 3.258"]}, "lattice_strain": {"method": "r²SCAN+rVV10 in VASP 6.6.1 (our patched build): the doped cell's stress, less the undoped cell's and corrected for the plane waves' cutoff and the forces left on its atoms, over the host's stiffness. This is the strain that would free the cell, to first order, averaged over the dopant's orientations. It includes the free carriers' own effect. The bands below are at the undoped lattice, and the gap's further change is the undoped host's under this strain, in r²SCAN+rVV10.", "known_error": "Against measured lattices, for 17 dopants in Si, Ge, diamond, GaAs, GaSb and two oxides, the median error in the strain over the dopants' density was 0.25 Å³, or 9%, with every sign right, which passed our check. In those oxides, Nb's in SrTiO₃ was 1% too large, and Sn's in In₂O₃ 37% too small. It has no layered host.", "mean_linear_strain_percent": -0.641, "by_axis_percent": {"across c": -0.235, "along c": -1.453}, "linear_strain_over_the_dopants'_density_ang3": -3.95, "gap's_further_change_eV": -0.07}, "bands": {"method": "Each method is a self-consistent run in VASP 6.6.1 (our patched build) on the structure above, with a Gaussian smearing of 0.08 eV and no spin–orbit coupling. Our own script unfolds its orbitals by projecting them on the host's Bloch states. A doped cell's band edge is where most of the weight of the host's edge state has gone, so the dopant's own states may lie in the gap beyond it. Where the dopant splits degenerate states, an edge or valley is the mean of those that fold onto one k-point of the cell. Changes are from the same cell with no dopant, and an edge's own shift is against the mean potential at the cores of the host's atoms beyond the dopant's neighbours. A share on an atom is that of the weight within all the atoms' spheres. Carriers count as free where over half of their orbital (or 35%, if that gives a whole number of them) lies on the host's few states nearest the edge, or nearly all on its nearest dozen, and the edge itself holds some. Two filled orbitals that share one such state evenly count as one. The plane waves reach 330 eV, with the PAW files Mo_sv, P_GW and Te_GW. Levels are from the doped cell's valence edge, and their ranges are over the k-points that were run. The dopant's own are the states with over a quarter of their weight on it, within the energies that were looked at. For these levels, an edge that isn't well defined is taken as the undoped cell's, aligned by the potential at the cores, or, in a cell with no free carriers or partly filled band, as its lowest empty level, if that is higher.", "known_error": "Which of a dopant's carriers are bound, and its own levels, weren't checked against measurements, and one dopant in a cell can't be a mixture of charge states. Mo on 6.25% of In₂O₃'s In sites has no free electrons here in HSE06, though measured Mo-doped films have 2 to 5×10²⁰ cm⁻³. In our tests on F in ZnO and Al in Si, a cutoff of 620 eV with finer grids moved the meta-GGAs' change of gap, Fermi level and mass by at most 1%. For Al in 54 atoms of Si, a finer k-mesh moved HSE06's by 3%, 1% and under 1%. The array's shape matters. For 147 dopants in two shapes of cell, scaled to one concentration, r²SCAN's change of gap differed by a median of 0.012 eV (28% of it), and for one in ten by over 0.04 eV, or more than its own size.", "HSE06, a screened hybrid": {"k_mesh": "3×3×3, through Γ", "spin": "It was run without spin.", "outcome": "The dopant mixes so strongly with the host's valence band that its holes are neither clearly free nor clearly bound, so they are given no number, Fermi level or mass.", "undoped_gap_eV": 1.181, "conduction_edge": {"shift_eV": 0.1, "weight_kept_percent": 91, "on_the_dopant_percent": 0.9, "split_between": [{"shift_eV": 0.049, "weight_percent": 57}, {"shift_eV": 0.17, "weight_percent": 31}]}, "valence_edge": {"note": "It isn't well defined, since the dopant spreads its weight over levels that lie well apart.", "split_between": [{"shift_eV": -0.361, "weight_percent": 49}, {"shift_eV": 0.814, "weight_percent": 45}]}, "next_valleys": [{"band": "conduction", "at": "K", "from_the_edge_when_undoped_eV": 0.175, "change_eV": -0.142}, {"band": "valence", "at": "K", "from_the_edge_when_undoped_eV": 0.054, "change_eV": null}], "valence_band_at_the_level_that_one_hole_for_each_dopant_would_reach": {"slope_over_the_undoped_band's": 1.03, "at_each_pair_of_k_points": [1.09, 1.03, 1.03, 1.0], "with_only_the_seven_nearest_put_down_to_the_array": 1.02, "with_the_array's_own_slowing": 0.88, "weight_kept_percent": 85, "on_the_dopant_percent": 1.7, "mostly_in_its_shell": "p", "on_the_replaced_atom_when_undoped_percent": 1.2}, "impurity_bands_in_the_gap": [{"range_at_its_few_k_points_eV": [-0.08, 0.82], "on_the_dopant_percent": 12, "on_its_neighbours_percent": 48, "can_hold_electrons": 2}], "energies_looked_at_eV": [-0.7, 2.6], "notes": ["Its k-mesh is too coarse to give a wide band's mean level or filling, and may part one such band into several entries."]}, "r²SCAN, a meta-GGA": {"k_mesh": "6×6×6, shifted off Γ", "spin": "It was started with a moment, and lost it.", "outcome": "The dopant mixes so strongly with the host's valence band that its holes are neither clearly free nor clearly bound, so they are given no number, Fermi level or mass.", "undoped_gap_eV": 0.878, "conduction_edge": {"shift_eV": 0.089, "weight_kept_percent": 90, "on_the_dopant_percent": 0.8, "split_between": [{"shift_eV": 0.042, "weight_percent": 53}, {"shift_eV": 0.145, "weight_percent": 32}]}, "valence_edge": {"note": "It isn't well defined, since the dopant spreads its weight over levels that lie well apart.", "split_between": [{"shift_eV": -0.333, "weight_percent": 47}, {"shift_eV": 0.601, "weight_percent": 48}]}, "next_valleys": [{"band": "conduction", "at": "K", "from_the_edge_when_undoped_eV": 0.139, "change_eV": -0.134}, {"band": "valence", "at": "K", "from_the_edge_when_undoped_eV": 0.071, "change_eV": null}], "valence_band_at_the_level_that_one_hole_for_each_dopant_would_reach": {"slope_over_the_undoped_band's": 1.03, "at_each_pair_of_k_points": [1.04, 1.04, 1.04, 1.01], "with_only_the_seven_nearest_put_down_to_the_array": 1.02, "with_the_array's_own_slowing": 0.86, "weight_kept_percent": 80, "on_the_dopant_percent": 1.9, "mostly_in_its_shell": "p", "on_the_replaced_atom_when_undoped_percent": 1.1}, "impurity_bands_in_the_gap": [{"mean_eV": 0.13, "range_eV": [-0.22, 0.61], "filled_percent": 50, "on_the_dopant_percent": 14, "on_its_neighbours_percent": 45, "can_hold_electrons": 2}], "energies_looked_at_eV": [-1.0, 2.1]}, "TASK, a meta-GGA made for band gaps": {"k_mesh": "6×6×6, shifted off Γ", "spin": "It was started with a moment, and lost it.", "outcome": "The dopant mixes so strongly with the host's valence band that its holes are neither clearly free nor clearly bound, so they are given no number, Fermi level or mass.", "undoped_gap_eV": 1.085, "conduction_edge": {"shift_eV": 0.09, "weight_kept_percent": 90, "on_the_dopant_percent": 0.5, "split_between": [{"shift_eV": -0.041, "weight_percent": 18}, {"shift_eV": 0.076, "weight_percent": 8}, {"shift_eV": 0.124, "weight_percent": 63}]}, "valence_edge": {"note": "It isn't well defined, since the dopant spreads its weight over levels that lie well apart.", "split_between": [{"shift_eV": -0.339, "weight_percent": 47}, {"shift_eV": 0.649, "weight_percent": 46}]}, "next_valleys": [{"band": "conduction", "at": "K", "from_the_edge_when_undoped_eV": 0.027, "change_eV": -0.141}, {"band": "valence", "at": "K", "from_the_edge_when_undoped_eV": 0.038, "change_eV": null}], "valence_band_at_the_level_that_one_hole_for_each_dopant_would_reach": {"slope_over_the_undoped_band's": 1.02, "at_each_pair_of_k_points": [1.04, 1.04, 1.0], "with_only_the_seven_nearest_put_down_to_the_array": 1.01, "with_the_array's_own_slowing": 0.84, "weight_kept_percent": 74, "on_the_dopant_percent": 3.1, "mostly_in_its_shell": "p", "on_the_replaced_atom_when_undoped_percent": 1.1}, "impurity_bands_in_the_gap": [{"mean_eV": 0.15, "range_eV": [-0.22, 0.65], "filled_percent": 50, "on_the_dopant_percent": 14, "on_its_neighbours_percent": 48, "can_hold_electrons": 2}], "energies_looked_at_eV": [-1.0, 2.3]}, "LAK, a meta-GGA made for gaps and bonding": {"k_mesh": "6×6×6, shifted off Γ", "spin": "It was started with a moment, and lost it.", "outcome": "The dopant mixes so strongly with the host's valence band that its holes are neither clearly free nor clearly bound, so they are given no number, Fermi level or mass.", "undoped_gap_eV": 0.942, "conduction_edge": {"shift_eV": 0.088, "weight_kept_percent": 90, "on_the_dopant_percent": 0.9, "split_between": [{"shift_eV": 0.05, "weight_percent": 62}, {"shift_eV": 0.162, "weight_percent": 25}]}, "valence_edge": {"note": "It isn't well defined, since the dopant spreads its weight over levels that lie well apart.", "split_between": [{"shift_eV": -0.344, "weight_percent": 46}, {"shift_eV": 0.611, "weight_percent": 49}]}, "next_valleys": [{"band": "conduction", "at": "K", "from_the_edge_when_undoped_eV": 0.171, "change_eV": -0.129}, {"band": "valence", "at": "K", "from_the_edge_when_undoped_eV": 0.025, "change_eV": null}], "valence_band_at_the_level_that_one_hole_for_each_dopant_would_reach": {"slope_over_the_undoped_band's": 1.04, "at_each_pair_of_k_points": [1.22, 1.03, 1.03, 0.99], "with_only_the_seven_nearest_put_down_to_the_array": 1.03, "with_the_array's_own_slowing": 0.83, "weight_kept_percent": 78, "on_the_dopant_percent": 2.5, "mostly_in_its_shell": "p", "on_the_replaced_atom_when_undoped_percent": 1.1}, "impurity_bands_in_the_gap": [{"mean_eV": 0.14, "range_eV": [-0.23, 0.62], "filled_percent": 50, "on_the_dopant_percent": 13, "on_its_neighbours_percent": 47, "can_hold_electrons": 2}], "energies_looked_at_eV": [-1.0, 2.2]}}, "run_times": ["PBEsol relaxation of a doped cell in VASP, 8 runs (72 atoms): 781 to 2,230 s each on 8 vCPUs (AMD EPYC, Intel Xeon).", "r²SCAN+rVV10 relaxation of a doped cell in VASP, 2 runs (72 atoms): 2,130 to 5,782 s each on 32 vCPUs (AMD EPYC).", "r²SCAN+rVV10 relaxation of a doped cell in VASP, 2 runs (24 atoms): 209 to 540 s each on 16 vCPUs (AMD EPYC, Intel Xeon).", "r²SCAN bands of the doped cell in VASP (24 atoms): 623 s on 16 vCPUs (AMD EPYC).", "r²SCAN+rVV10 stress of the doped cell in VASP (24 atoms): 813 s on 16 vCPUs (AMD EPYC).", "r²SCAN+rVV10 stress of the undoped cell in VASP (24 atoms): 532 s on 16 vCPUs (AMD EPYC).", "r²SCAN bands of the doped cell in VASP (24 atoms): 527 s on 32 vCPUs (Intel Xeon).", "r²SCAN bands of the undoped cell in VASP (24 atoms): 347 s on 16 vCPUs (AMD EPYC).", "r²SCAN bands of the undoped cell with carriers in a uniform background in VASP (24 atoms): 326 s on 16 vCPUs (Intel Xeon).", "TASK bands of the doped cell in VASP (24 atoms): 479 s on 32 vCPUs (AMD EPYC).", "TASK bands of the undoped cell in VASP (24 atoms): 310 s on 16 vCPUs (Intel Xeon).", "TASK bands of the undoped cell with carriers in a uniform background in VASP (24 atoms): 365 s on 16 vCPUs (Intel Xeon).", "LAK bands of the doped cell in VASP (24 atoms): 539 s on 32 vCPUs (AMD EPYC).", "LAK bands of the undoped cell in VASP (24 atoms): 330 s on 16 vCPUs (Intel Xeon).", "LAK bands of the undoped cell with carriers in a uniform background in VASP (24 atoms): 311 s on 16 vCPUs (Intel Xeon).", "HSE06 bands of the doped cell in VASP (24 atoms): 2,419 s on 32 vCPUs (Intel Xeon).", "HSE06 bands of the undoped cell in VASP (24 atoms): 2,452 s on 32 vCPUs (AMD EPYC).", "HSE06 bands of the undoped cell with carriers in a uniform background in VASP (24 atoms): 2,208 s on 32 vCPUs (AMD EPYC)."]}